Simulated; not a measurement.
{"fragment": "TiF2", "formula": "TiF2", "covered_by": "Si*, 12 in the cell, or 8.8 a nm²", "face": "C54-TiSi₂(111)", "about": "Part of a network of reactions for the thermal atomic layer deposition of TiSi2 on itself. The slab was cut from the crystal at rev-vdW-DF2's lattice (a = 4.805, b = 8.267, c = 8.541 Å), and is 6.9 Å thick, with its lowest 42% of atoms held and Si outermost. In rev-vdW-DF2 it had the lowest surface energy of 26 endings of 9 low-index faces that aren't polar, each in its smallest cell, at chemical potentials midway between those of the film's equilibria with its two neighbouring solids. In rev-vdW-DF2's tests of this slab with Cl, CO and an adatom, a finer k-mesh than the energies' moved an energy of adsorption by up to 0.01 eV (1.1%), a wider cell (where the site was the same) by 0.006 eV (0.5%), and more held layers by 0.04 eV (3.5%), where the percentages are of those energies' mean size. The film is taken to be this form of the crystal, though it may grow in another, or be amorphous.", "method": "Plane-wave PAW DFT in our DFT code. rev-vdW-DF2 made the structures and vibrations, from starts that learned potentials proposed, and r²SCAN+rVV10, optB88-vdW and RPBE are single points on those structures. optB88-vdW is close kin to rev-vdW-DF2, so their agreement shows little. RPBE has no dispersion, so it binds large fragments too weakly, to the slab and to each other. A star marks what is adsorbed. Energies are electronic, with no zero-point energy unless they say so. PET-MAD ran with D3 dispersion. The slab is Ti24Si48, with its lowest 30 atoms held, in a cell of 1.36 nm² by 25 Å, with a dipole correction. Its k-mesh is 2×2 shifted for structures and 3×3 for energies, which are extrapolated from a Gaussian smearing of 0.2 eV. Each energy had a search for lower electronic states. rev-vdW-DF2's also tested for a magnet, and the other methods have spin only where it found one. In a bond or a structure the slab's atoms are marked (s) and the layer's (l), and z is from the slab's highest atom under the layer alone. Atoms count as bonded within 1.22 times the sum of their covalent radii plus 0.1 Å, and hollows of different stacking aren't told apart. Wavenumbers are with the slab held still, so by the reduced mass the stretch of a bond to one of its atoms is too low, by up to about half where that atom is much the lighter. The layer is held still too, so the stretch of a heavy atom's bond to one of its light atoms can be several times too low. The layer serves as the surface. Its atoms stay near their places in the lowest arrangement found in which all touch the slab, and none of the slab's moves by over about 1.8 Å. Each energy is taken against that layer alone. Whatever the equation names is added to the whole layer. Whether such a layer would form, or last at a process's temperature, isn't tested here.", "the_layer_alone_in_rev-vdW-DF2": {"copies_by_their_bonds": {"Si to 4 Si and 2 Ti": 6, "Si to 2 Si and 1 Ti": 6}, "contacts_of_bonding_length_between_copies": {"Si–Si": 12}, "it_rebuilds_the_face": "It moves atoms of the slab by up to about 1.2 Å."}, "known_errors": ["Against 9 binding energies of H, O and small molecules on Ru, Rh and Ir, derived from measurements, the mean absolute error was 0.33 eV (29% of the mean size) in rev-vdW-DF2, 0.49 (43%) in r²SCAN+rVV10, 0.33 (29%) in optB88-vdW and 0.29 (25%) in RPBE. In rev-vdW-DF2, all of them were too strong. RPBE's error is mostly that of NH₃ and two alkanes, which it binds too weakly or not at all. In rev-vdW-DF2, 7 differences between them of over 0.2 eV (0.61 on average) were 25% off, and 100% had the right sign. So rev-vdW-DF2 missed our pass mark (0.2 eV and 25%, with differences under 50% off and 85% right in sign). Trends between faces are barely tested. No measured case had a halogen, a precursor or a large ligand, or was on Mo or a compound.", "In all 26 whole reactions that were checked against tabulated enthalpies (of metal halides, carbonyls and RuO₄), all four methods put the way from the gaseous precursor to the film too far uphill, by a mean 1.6 to 1.9 eV a molecule (47% to 57% of the mean size). Their spread doesn't show this error, and how it's shared among the steps is unknown.", "That check is of clean faces. Among spectators only two values were checked, water's binding among O on Ru and CO's barrier to burning among O on Rh (with 0.44 of a layer, against the measured 0.5), and the mean absolute error was 0.18 eV (20% of the mean size) in rev-vdW-DF2, 0.33 (37%) in r²SCAN+rVV10, 0.18 (21%) in optB88-vdW and 0.27 (30%) in RPBE. These are too few for a pass.", "A lower arrangement may exist. A fragment that is no step's reactant has seldom had such a start.", "Of 161 random states and tops on covered faces, a search twice as long from another seed found one lower by over 0.1 eV for 29 (18%), by 1.12 eV at most, and only a higher one for 25. It found one for 1 of the 2 that had none.", "In 14 random cases with no spin in the narrower cells, VASP's r²SCAN+rVV10 gave the saddles' heights over their two ends within 0.008 eV of this program's on average (1.0% of their mean size), and 0.04 eV at worst."], "search": "The learned potential PET-MAD relaxed 112 starts, and then 64 changes to the lowest. Another learned potential relaxed the lowest again, with more starts. DFT relaxed 3 of the proposed structures.", "reaction": "Ti(solid) + 2 HF(g) → TiF2* + H2(g)", "its_energy_eV": {"covered": {"rev-vdW-DF2": -3.79, "r²SCAN+rVV10": -4.06, "optB88-vdW": -3.92, "RPBE": -3.4, "range": "0.66 eV, 17% of their mean size (0.27 eV without RPBE)", "signs": "agree"}, "clean": {"rev-vdW-DF2": -3.53, "r²SCAN+rVV10": -3.76, "optB88-vdW": -3.7, "RPBE": -3.24}}, "rise_from_the_clean_face_eV": {"rev-vdW-DF2": -0.26, "r²SCAN+rVV10": -0.3, "optB88-vdW": -0.22, "RPBE": -0.16, "range": "0.14 eV, 60% of their mean size (0.08 eV without RPBE)", "signs": "agree"}, "in_rev-vdW-DF2": {"bonded": "Ti to 4 Si", "bonded_on_the_clean_face": "Ti to 4 Si and 1 Ti", "bonds_to_the_slab_Å": {"Ti1–Si(l)": [2.63, 2.71, 2.81], "Ti1–Si(s)": [2.76]}, "own_bonds_Å": {"Ti1–F2": 1.77, "Ti1–F3": 1.8}, "bader_charge_e": 0.51, "bader_charges_e": {"Ti1": 1.77, "F2": -0.61, "F3": -0.65}, "work_function_eV": {"the_layer_alone": 5.03, "with_it": 5.26}, "wavenumbers_cm-1": "67 87 95 116 124 204 214 628 698", "structure_Å": "Ti1 0.00 0.00 1.94; F2 0.89 0.74 3.28; F3 -1.35 -0.98 2.61; Si(s) 0.32 1.84 -0.09; Si(l) 2.27 0.34 0.32; Si(l) 1.32 -2.12 1.11; Si(l) -1.80 1.87 1.16"}, "run_times": ["a search for a fragment's layers with the learned potential PET-MAD (102 atoms): 2,171 s on 16 vCPUs (AMD EPYC).", "anneals by molecular dynamics, and relaxations with a learned potential, and not DFT (84 atoms): 143 s on one shared H100.", "relaxations with a learned potential, and not DFT, 2 runs (84 to 87 atoms): 1 to 19 s each on one shared H100.", "rev-vdW-DF2 relaxation of a slab in our DFT code, 5 runs (84 to 87 atoms): 62 to 290 s each on 16 vCPUs (AMD EPYC, Intel Xeon).", "rev-vdW-DF2 single point on a slab in our DFT code, with a search for lower electronic states, 4 runs (84 to 87 atoms): 19 to 446 s each on 16 vCPUs (AMD EPYC, Intel Xeon).", "a search for a fragment's poses with the learned potential PET-MAD (87 atoms): 532 s on 16 vCPUs (AMD EPYC).", "r²SCAN+rVV10 single point on a slab in our DFT code, with a search for lower electronic states, 2 runs (84 to 87 atoms): 125 to 182 s each on 16 vCPUs (AMD EPYC, Intel Xeon).", "optB88-vdW single point on a slab in our DFT code, with a search for lower electronic states, 2 runs (84 to 87 atoms): 44 to 71 s each on 16 vCPUs (AMD EPYC, Intel Xeon).", "RPBE single point on a slab in our DFT code, with a search for lower electronic states, 2 runs (84 to 87 atoms): 27 to 77 s each on 16 vCPUs (AMD EPYC, Intel Xeon).", "rev-vdW-DF2 force constants of an adsorbate by finite differences in our DFT code (87 atoms): 390 s on 16 vCPUs (Intel Xeon)."]}